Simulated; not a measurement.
{"formula": "TiCr2Mn", "space_group": "F-43m", "property": "magnetic ground state among collinear orders", "method": {"name": "r²SCAN", "program": "dft", "known_error": "On metals of V to Ni other than oxides and halides in our tests, it told rightly whether a magnet has a net moment or is an antiferromagnet in 82 of 96, made strong magnets' net moments 14% too large on average, and gave moments to 13 of 22 that have no magnetic order. Its competing phases and elements may have used any of our builds. Put on one zero, their energies agreed within 0.13 meV per atom in nine of ten, but about one magnetic run in fifty ended in another state."}, "notes": ["The moments are spins alone, and a site's is that within a sphere whose radius is about 0.4 of its atom's shortest bond.", "A label such as Cr1 counts that element's sites, in the structure's order.", "Moments that are too large can reverse the polarisation's sign, as they do in iron.", "r²SCAN puts the magnetic metals Cr, Fe and Co too low in energy beside many of their compounds, so one that has been made can seem unstable, most of all where that element is among its competing phases.", "In our tests r²SCAN made most magnetic metals' net moments too large, a few by over half. A weak moment can be several times too large, and even a large one may not be real.", "r²SCAN's large moments on Cr made several metals' volumes over 5% too large in our tests."], "caution": "Some of these results are doubtful; see the notes after them.", "structure": {"cell": {"a": 5.969}, "sites": [["Ti", "4a", 0, 0, 0], ["Cr", "4b", 0.5, 0.5, 0.5], ["Cr", "4c", 0.25, 0.25, 0.25], ["Mn", "4d", 0.75, 0.75, 0.75]], "relaxed_in": "r²SCAN", "starting_structure": "a calculated one from the Open Quantum Materials Database"}, "values": {"magnetic_order": "ferrimagnetic", "kind_of_order_is_decided_in_this_method": true, "net_moment_μB_per_formula_unit": 0.83, "magnetisation_T": 0.18, "site_moments_μB": {"Ti": -0.65, "Cr1": -2.61, "Cr2": 2.09, "Mn": 2.28}, "spin_polarisation_at_fermi_level_percent": -84, "list_of_orders": [{"order": "the ground state's order (spins opposed in all of the Cr1–Cr2 pairs at 2.58 Å and all of the Cr1–Mn pairs at 2.58 Å)", "energy_meV_per_magnetic_atom": 0}, {"order": "spins opposed in 3/4 of the Cr1–Cr2 pairs at 2.58 Å and 3/4 of the Cr1–Mn pairs at 2.58 Å", "energy_meV_per_magnetic_atom": 174}, {"order": "spins opposed in half of the Cr1–Cr2 pairs at 2.58 Å and half of the Cr1–Mn pairs at 2.58 Å (0.8 to 1.1 μB on Cr)", "energy_meV_per_magnetic_atom": 242}]}, "ground_state": {"method": "r²SCAN", "program": "dft", "energy_above_hull_meV_per_atom": 102}, "notes_on_the_results": {"notes": ["By their coarse meshes of k-points, the list's energies can be several meV off.", "The polarisation is averaged over about 0.1 eV, and is negative since it favours the minority spin.", "Spins are opposed in all of the Cr1–Cr2 pairs at 2.58 Å and in all of the Cr1–Mn pairs at 2.58 Å.", "This is the lowest state found from 17 collinear starts. The list's distances and energies, per Cr or Mn atom, are from rougher runs with fewer k-points, on the structure relaxed from parallel spins. Some spins of a parallel start turned over by themselves, so there is no relaxed parallel state to compare with. The list leaves out further states, from +242 up."]}}